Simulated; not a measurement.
{"subject": "Segregation of Sn to the coincidence interface of W(001) with TiN(001)", "series": ["Guests at the coincidence interface of W(001) with TiN(001), in which the guest changes", "Sn at the interfaces of W (bcc), in which the other material or the faces that meet changes"], "method": "Plane-wave PAW r²SCAN, at a cutoff of 510 eV, with no spin–orbit coupling, zero-point energy or entropy. The periodic cell has 143 sites and one guest for every 0.80 nm² of the interface, 9.0 Å from its images. Its size is fixed, and its second interface, whose atoms are held, is 14.6 Å away across the W. The learned potential PET-MAD proposed forms at the interface from 30 starts. r²SCAN relaxed 7 of those forms, mostly the likeliest to be lowest. The perfect crystal, in a cell of 128 sites, was searched likewise. The starts had the guest both on sites and in holes, and an atom that it replaces goes to the perfect crystal. The interface has more symmetry than the whole cell, so some of the forms that were relaxed may be near copies. Only the lowest of any that match is listed. A guest beside a vacancy wasn't tried, and a large one may lie lower there. Nor was it tried on the sites of the TiN or inside that, where it may lie lower. Relaxations ran to 0.015 eV/Å, looser than the program's default, on 5 k-points with a Gaussian smearing of 0.25 eV. Each energy is a single point on 30 k-points, at a smearing of 0.15 eV, with a search for lower electronic states, extrapolated to no smearing. In those the program solves a few k-points and interpolates to the rest, which isn't its default, and the search's trials take a coarser mesh. The other cells' meshes are about as dense. The other methods are such single points on r²SCAN's lowest structures, scaled to their own volume of W: PBEsol (480 eV, lengths × 0.9952) and RPBE (480 eV, lengths × 1.0091). Neighbours are an element's atoms up to 1.25 times as far as its nearest. A segregation energy is a form's energy less that of the guest's lowest form in the perfect crystal, so a negative one means that the interface binds it. Whether the guest would dissolve or precipitate isn't tested.", "known_errors": "In our tests on 6 cases at interfaces, twice the area moved the lowest segregation energy by 0.04 eV on average (8% of the mean size, and at most 0.11 eV), and the change in the work of separation by 0.07 eV on average (8% of the mean size, and at most 0.18 eV). Harder searches on other potentials found a form over 0.05 eV lower, in the bulk or at the interface, in none of 20 random cases, and on the faces in 4 of 20. None of those tests had a compound wire or SiO2. ", "lab_check": "Too few measurements could be compared to pass or fail our segregation energies at interfaces. Against the only one, a loosely measured enthalpy at Al's interface with Al₂O₃, r²SCAN bound the guest too weakly, by 57% of the measured size.", "clean_interface": {"method": "r²SCAN", "surface_cells_of_wire_and_partner": [8, 9], "angle_between_their_shortest_lattice_vectors_deg": 45.0, "wire_strain_percent": 0, "partner_principal_strains_percent": [-0.2, -0.2], "wire_thickness_A": 14.6, "partner_thickness_A": 8.7, "wire_atoms_in_a_full_layer": 8, "wire_atoms_added_at_the_interface": -1, "wires_outer_layers": [{"atoms": 7, "spacing_from_the_partners_first_layer_A": 2.14}], "pairs_across_the_interface": {"W-N": {"shortest_A": 2.17, "within_2.8_A": {"pairs_per_nm2": 8.7, "mean_A": 2.23}}, "W-Ti": {"shortest_A": 2.57, "within_3.86_A": {"pairs_per_nm2": 39.8, "mean_A": 3.21}}}, "work_of_separation_J_m2": 2.54, "parted_face": "The faces keep the interface's own arrangement or number of atoms, so they aren't both perfect.", "work_of_adhesion_against_a_perfect_face_J_m2": 2.47, "work_of_parting_one_layer_within_the_wire_J_m2": 5.62, "found_by": "learned potentials' searches over translations and the number of the wire's atoms, with the lowest forms relaxed in r²SCAN. The orientation and termination were chosen, and the interface was kept sharp."}, "in_the_perfect_crystal": [{"form": "in place of W", "r²SCAN": {"site_without_the_guest": {"neighbours": "14 W at a mean 2.92 Å", "Voronoi_volume_A3": 15.9}, "guest_to_neighbours_A": {"W": [2.81, 2.81, 2.81, 2.81, 2.81, 2.81, 2.81, 2.81, 3.16, 3.16, 3.16, 3.16, 3.16, 3.16]}, "guest_Voronoi_volume_A3": 16.7, "largest_move_of_the_host_A": 0.06, "guest_Bader_charge_e": -0.04}}], "at_the_interface": [{"form": "in place of W, 1.1 Å from the plane (the tightest site)", "r²SCAN": {"site_without_the_guest": {"neighbours": "2 N at a mean 2.64 Å, 8 W at a mean 2.93 Å and 2 Ti at a mean 2.65 Å", "Voronoi_volume_A3": 15.7}, "guest_to_neighbours_A": {"Ti": [2.7, 2.76], "W": [2.73, 2.74, 2.75, 2.77, 3.03, 3.16, 3.16, 3.21, 3.22], "N": [2.85, 2.91]}, "guest_Voronoi_volume_A3": 17.1, "largest_move_of_the_host_A": 0.27, "guest_Bader_charge_e": -0.26, "segregation_energy_eV": -1.83}}, {"form": "in place of W, 1.1 Å from the plane", "r²SCAN": {"site_without_the_guest": {"neighbours": "1 N at a mean 2.17 Å, 7 W at a mean 2.87 Å and 3 Ti at a mean 2.94 Å", "Voronoi_volume_A3": 16.2}, "guest_off_that_site_A": 0.39, "guest_to_neighbours_A": {"Ti": [2.63], "W": [2.67, 2.67, 2.76, 2.76, 2.98, 3.01, 3.01, 3.23], "N": [2.76, 3.22, 3.23]}, "guest_Voronoi_volume_A3": 17.6, "largest_move_of_the_host_A": 0.28, "guest_Bader_charge_e": -0.23, "segregation_energy_eV": -1.49}}, {"form": "in place of W, 1.1 Å from the plane", "r²SCAN": {"site_without_the_guest": {"neighbours": "1 N at a mean 2.18 Å, 7 W at a mean 2.90 Å and 2 Ti at a mean 2.78 Å", "Voronoi_volume_A3": 16.4}, "guest_to_neighbours_A": {"N": [2.65, 3.18], "Ti": [2.66, 3.11], "W": [2.68, 2.71, 2.75, 2.8, 3.03, 3.12, 3.19, 3.23]}, "guest_Voronoi_volume_A3": 17.9, "largest_move_of_the_host_A": 0.26, "guest_Bader_charge_e": -0.21, "segregation_energy_eV": -1.36}}, {"form": "interstitial, 1.4 Å from the plane", "r²SCAN": {"nearest_site_of_the_clean_cell_A": 2.31, "guest_to_neighbours_A": {"Ti": [2.6], "W": [2.68, 2.68, 2.69, 2.69, 2.9, 2.95, 3.01, 3.01, 3.05], "N": [3.05, 3.18, 3.18, 3.33]}, "guest_Voronoi_volume_A3": 16.8, "largest_move_of_the_host_A": 0.29, "guest_Bader_charge_e": -0.27, "segregation_energy_eV": -1.23}}, {"form": "in place of W, 2.6 Å from the plane (the roomiest site)", "r²SCAN": {"site_without_the_guest": {"neighbours": "12 W at a mean 2.91 Å", "Voronoi_volume_A3": 17.5}, "guest_to_neighbours_A": {"W": [2.72, 2.73, 2.81, 2.86, 2.87, 2.91, 2.94, 3.07, 3.09, 3.21, 3.25, 3.29], "N": [3.71, 3.85, 4.54], "Ti": [3.72, 3.98]}, "guest_Voronoi_volume_A3": 19.1, "largest_move_of_the_host_A": 0.19, "guest_Bader_charge_e": -0.07, "segregation_energy_eV": -0.49}}], "lowest_form": {"segregation_energy_eV": {"r²SCAN": -1.83, "PBEsol": -1.72, "RPBE": -1.8}, "agreement": "The methods agree on the sign. In r²SCAN, PBEsol and RPBE the interface binds the guest. They span 0.11 eV, or 6% of the largest."}, "cohesion": {"method": "The cell is parted between its two materials by 13 Å of vacuum, with a dipole correction, and relaxed. The change in the work of separation is the guest's energy on the faces less that in its lowest form at the interface (Rice and Wang's measure), so a positive one strengthens it and a negative one embrittles it. This is ideal brittle parting, with no plasticity, and it matters only as far as the guest gathers there. r²SCAN relaxed 6 of the potential's forms on the faces. The two materials stay joined at the cell's second interface.", "lab_check": "This sort missed its lab check, of the sign of a guest's effect on adhesion. With the guest in the lowest form that counted on either face, r²SCAN (in some cases r²SCAN+rVV10) had the right sign in 12 of 13 cases where it lowers a measured adhesion, and in 6 of 11 where it raises one (3 of 11 before we found values on oxides' faces unsound, and stopped counting them). With the guest kept on the wire's face those were 9 of 13 and 9 of 11. Most of the measurements are loose, and a bare face can be far more reactive than a real one.", "with_the_guest_on_the_face_of_the_wire": {"form": "in place of W, 0.4 Å beyond the outermost plane of the face of W", "r²SCAN": {"site_without_the_guest": {"neighbours": "7 W at a mean 2.82 Å"}, "guest_off_that_site_A": 0.51, "guest_to_neighbours_A": {"W": [2.95, 2.96, 2.96, 2.97, 3.17, 3.17, 3.35, 3.35, 3.46]}, "largest_move_of_the_host_A": 0.06, "guest_Bader_charge_e": -0.17, "change_in_work_function_eV": 0.04, "segregation_energy_eV": -4.29}, "change_in_work_of_separation_eV_per_guest": {"r²SCAN": -2.46, "PBEsol": -2.37, "RPBE": -2.28}, "at_this_coverage": {"r²SCAN": {"J_m2": -0.49, "percent_of_the_clean_work": -19.3}}, "agreement": "The methods agree on the sign. In r²SCAN, PBEsol and RPBE it lowers the work of separation of the interface. They span 0.18 eV, or 7% of the largest."}, "with_the_guest_on_the_face_of_the_other_material": {"form": "added, 2.0 Å beyond the outermost plane of the face of TiN", "r²SCAN": {"guest_to_neighbours_A": {"N": [2.19]}, "largest_move_of_the_host_A": 0.11, "guest_Bader_charge_e": -0.19, "change_in_work_function_eV": 0.89, "segregation_energy_eV": -1.17}, "change_in_work_of_separation_eV_per_guest": {"r²SCAN": 0.66, "PBEsol": 0.78, "RPBE": 0.67}, "at_this_coverage": {"r²SCAN": {"J_m2": 0.13, "percent_of_the_clean_work": 5.2}}, "agreement": "The methods agree on the sign. In r²SCAN, PBEsol and RPBE it raises the work of this parting, which isn't the easiest. They span 0.12 eV, or 15% of the largest."}}, "structure": {"about": "The lowest form at the interface, relaxed in r²SCAN, in Å, from the guest outwards. The interface is normal to z.", "cell": [[6.338, 6.338, 0.0], [-6.338, 6.338, 0.0], [-0.325, -0.159, 23.253]], "atoms": "Sn 0.00 0.00 0.00; Ti -0.93 -1.01 2.33; W 1.61 -1.65 -1.47; W -1.65 1.62 -1.46; W 1.61 1.62 -1.52; Ti 1.15 1.08 2.27; W -1.66 -1.65 -1.49; N -0.98 1.12 2.43; N 1.20 -1.06 2.43; W -0.03 -0.01 -3.03; W 3.15 0.23 0.06; W 0.25 3.15 0.05; W -0.17 -3.20 0.05; W -3.21 -0.18 0.06; N -3.05 -0.96 2.08; N -0.89 -3.11 2.11; N 1.11 3.19 2.05; N 3.25 1.04 2.06; Ti -3.04 1.16 2.38; Ti -1.01 3.19 2.36; Ti 1.23 -3.12 2.37; Ti 3.28 -1.08 2.35; W 3.15 -0.01 -3.06; W -0.03 3.17 -3.06; W -0.03 -3.18 -3.06; W -3.20 0.00 -3.06; W -3.18 3.15 0.06; N -0.94 -1.03 4.39; Ti -0.90 1.08 4.40; N 1.20 1.11 4.34; Ti 1.17 -0.99 4.39; Ti -3.05 -3.13 2.10; N -3.06 3.21 2.24; W 1.54 -1.59 -4.62; W 1.55 1.58 -4.64; W -1.62 1.58 -4.62; W -1.62 -1.58 -4.63; W 4.72 -1.61 -1.41; W 4.72 1.58 -1.45; W 1.57 4.74 -1.46; W 1.54 -4.79 -1.38; Ti -3.05 -1.02 4.29; W 3.15 3.17 -3.06; W 3.14 -3.18 -3.05; Ti -0.92 -3.13 4.33; Ti 1.18 3.21 4.26; N -3.05 1.09 4.42; Ti 3.30 1.09 4.26; N -0.92 3.22 4.38; N 1.18 -3.13 4.43; N 3.30 -1.01 4.39; Ti -5.12 -1.06 2.21; Ti -0.99 -5.18 2.22; N -5.13 1.13 2.39; N -0.88 5.39 2.21; N -3.04 -3.13 4.22; W -0.04 0.01 -6.19; W -0.10 6.21 0.09; Ti -3.05 3.21 4.43; Ti -0.90 -1.00 6.51; N -0.93 1.09 6.50; Ti 1.22 1.06 6.50; N 1.20 -1.04 6.53; W 4.72 -1.59 -4.61; W 1.55 -4.76 -4.59; N -5.14 -1.03 4.32; W 4.72 1.58 -4.63; W 1.55 4.76 -4.63; Ti -5.20 1.06 4.35; N -0.94 -5.23 4.36; Ti -0.88 5.36 4.33; W 3.13 0.00 -6.20; W -0.04 -3.16 -6.20; W -0.04 3.17 -6.21; W -3.21 0.01 -6.20; W 6.31 -0.01 -3.02; N -3.03 -1.03 6.44; N -0.92 -3.14 6.46; Ti -0.90 3.20 6.46; N 1.20 3.21 6.42; Ti -3.08 1.08 6.53; N 3.32 1.10 6.45; Ti 3.29 -0.98 6.50; Ti 1.19 -3.15 6.57; W 3.13 -3.16 -6.19; W 3.13 3.18 -6.19; Ti -3.04 -3.15 6.41; N -3.03 3.20 6.50; W 1.54 -1.57 -7.76; W -1.64 -1.57 -7.78; W -1.63 1.60 -7.78; W 1.54 1.60 -7.80; Ti -5.14 -0.98 6.49; N -5.14 1.11 6.53; N -0.92 5.32 6.46; Ti -0.89 -5.25 6.53; N 1.20 1.13 8.41; Ti -0.97 1.13 8.58; N -0.88 -0.96 8.64; Ti 1.20 -1.10 8.67; W 6.29 0.00 -6.19; Ti -0.99 -3.07 8.51; Ti -2.98 -1.08 8.54; Ti 1.21 3.21 8.50; W 1.53 -4.75 -7.74; W 4.71 -1.57 -7.77; W 4.70 1.59 -7.78; N -3.06 1.02 8.66; N -0.88 3.19 8.63; W 1.53 4.76 -7.79; N 3.29 -0.96 8.64; Ti 3.39 1.13 8.59; W -0.06 0.03 -9.34; N 1.20 -3.17 8.90; Ti -2.95 3.26 8.53; N -3.05 -3.14 8.61; W -0.07 -3.15 -9.32; W 3.12 0.03 -9.35; W -3.21 0.00 -9.34; W -0.05 3.19 -9.36; N -5.13 -1.07 8.45; Ti -0.95 5.26 8.54; Ti -5.13 1.12 8.68; N -0.87 -5.31 8.67; W 3.13 -3.15 -9.32; W 3.10 3.19 -9.36; W -0.42 -0.26 10.77; W 1.52 -1.53 -10.88; W 2.80 -0.26 10.77; W -1.63 1.61 -10.96; W -0.44 3.05 10.77; W -1.66 -1.57 -10.98; W 1.52 1.60 -11.00; W 6.27 0.00 -9.34; W -3.59 0.07 10.80; W -0.17 -3.37 10.89; W 2.83 3.05 10.77; W 2.54 -3.35 10.91; W 1.52 -4.76 -10.82; W 4.67 1.61 -10.96; W 4.70 -1.57 -10.97; W 1.53 4.78 -11.00; W 5.98 0.06 10.81"}, "run_times": ["relaxations with the learned potential PET-MAD, which propose the guest's sites, 3 runs (128 to 143 atoms): 96 to 141 s each on 16 vCPUs (AMD EPYC).", "r²SCAN relaxation, 13 runs (128 to 144 atoms): 126 to 774 s each on 8 vCPUs (AMD EPYC, AMD EPYC 9755).", "r²SCAN single point, with a search for lower electronic states, in the DFT code, 10 runs (128 to 144 atoms): 369 to 1,481 s each on 16 vCPUs (AMD EPYC, Intel Xeon, Intel Xeon 6975P-C, Intel Xeon Platinum 8488C).", "PBEsol stresses of the perfect crystal, for its lattice, in the DFT code (1 atoms): 4 s on 16 vCPUs (AMD EPYC).", "PBEsol single point, with a search for lower electronic states, in the DFT code, 3 runs (128 to 143 atoms): 142 to 576 s each on 16 vCPUs (AMD EPYC 9755, Intel Xeon, Intel Xeon 6975P-C).", "RPBE stresses of the perfect crystal, for its lattice, in the DFT code (1 atoms): 5 s on 16 vCPUs (AMD EPYC).", "RPBE single point, with a search for lower electronic states, in the DFT code, 2 runs (128 to 143 atoms): 252 to 586 s each on 16 vCPUs (Intel Xeon 6975P-C).", "RPBE single point, with a search for lower electronic states, in the DFT code, 6 runs (128 to 144 atoms): 15 to 46 s each on one H100.", "PBEsol single point, with a search for lower electronic states, in the DFT code, 5 runs (143 to 144 atoms): 30 to 63 s each on one H100.", "r²SCAN relaxation, 8 runs (143 to 144 atoms): 20 to 31 s each on one H100.", "r²SCAN single point, with a search for lower electronic states, in the DFT code, 4 runs (143 to 144 atoms): 77 to 80 s each on one H100."]}